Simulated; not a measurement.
{"formula": "AlICl6", "space_group": "P2_1", "property": "point defect", "of": {"defect": "Ti on Al's site"}, "method": {"name": "HSE06 supercell at one k-point, with the atoms held where r²SCAN+rVV10 left them after a search in PBEsol, and corrected for its size", "program": "VASP 6.6.1, with our DFT code for the band gap and the permittivities, and pydefect 0.10.1 for the correction", "known_error": "Twenty donors' levels were 0.13 eV from measured ones on average, but the eight deeper than 0.1 eV were 0.3 off and the worst 1.2."}, "notes": ["Only the nearest neighbours are listed, so longer bonds may be left out.", "The remaining notes are on the crystal's structure and ground state.", "The gap of a halide in r²SCAN+rVV10 is typically 25 to 35% too narrow, by our tests.", "With spin–orbit coupling a gap in r²SCAN+rVV10 is usually too narrow, so it needn't be nearer the real one than the gap without."], "caution": "Some of these results are doubtful; see the notes after them.", "structure": {"cell": {"a": 6.052, "b": 10.849, "c": 6.981, "beta": 97.88}, "sites": [["Al", "2a", 0.0867, 0, 0.0215], ["I", "2a", 0.4856, 0.3422, 0.3062], ["Cl", "2a", 0.1888, 0.1272, 0.8224], ["Cl", "2a", 0.1932, 0.8138, 0.9521], ["Cl", "2a", 0.1998, 0.04, 0.315], ["Cl", "2a", 0.2005, 0.3868, 0.4915], ["Cl", "2a", 0.2778, 0.4924, 0.0007], ["Cl", "2a", 0.3053, 0.714, 0.4681]], "relaxed_in": "r²SCAN+rVV10", "starting_structure": "a measured one from the Crystallography Open Database"}, "values": {"host_band_gap_eV": 3.42, "stable_charges": [1, -1], "transition_levels": [{"charges": "+1/-1", "above_valence_band_eV": 1.61, "below_conduction_band_eV": 1.81}]}, "ground_state": {"method": "r²SCAN+rVV10", "program": "our DFT code", "energy_above_hull_meV_per_atom": 9, "magnetic_order": "none"}, "notes_on_the_results": {"notes": ["Charges from +1 to −1 were calculated, in a supercell of 48 atoms whose images lie 9.8 Å apart. There, at one k-point, VASP relaxed eleven defect structures with PBEsol, and then, with r²SCAN+rVV10, the best at each charge that the defect held. A relaxation stops, often at its first step in the second functional, once it is predicted to gain under 4 meV more in the first or 8 meV in the second, and that gain is counted. One that runs out of steps may have up to 50 meV left. The size correction (after Kumagai and Oba) uses a static permittivity of 4.1 to 7.1 by axis.", "VASP then ran HSE06 on three of the defect's structures and on the perfect cell, with the atoms held. Those are the states that were stable in r²SCAN or might become so, and the hybrid hasn't tested any other charge. The valence-band top is the perfect cell's highest level, moved by r²SCAN's step from its k-point to the true top, and the gap of 3.4 eV is HSE06's by our DFT code. These values leave out spin–orbit coupling, which narrows the ground state's gap by 0.12 eV.", "As the Fermi level rises through the gap, the defect's charge goes from +1 to −1. (+1/−1) lies 1.61 eV above the valence-band top and 1.81 eV below the conduction-band bottom. It takes more than one electron at once (negative U), and there the charge 0 lies 0.32 eV higher.", "Counting from the valence-band top, the study from r²SCAN+rVV10's energies, in the same gap, has (+1/−1) at 1.58 eV.", "At a charge of +1, it has 4 Cl at 2.16 to 2.22 Å, where Al had 4 Cl at 2.11 to 2.19 Å. At a charge of −1, it has 5 Cl at 2.19 to 2.56 Å, where Al had 4 Cl at 2.11 to 2.19 Å, and lies 0.4 Å off the site, and 2 Cl atoms have moved 1.5 to 2.0 Å off their sites.", "At a charge of −1, HSE06 leaves a force of 0.8 eV/Å, net of any in the perfect cell, on an atom, so that state might gain up to some tenths of an eV by relaxing.", "At a charge of −1 at least one starting structure didn't settle, or rearranged the whole cell, and is left out. Where Ti has a partly filled d or f shell, its levels are less sure, since its structures and spins are r²SCAN's, and a hybrid too can misplace such a shell.", "HSE06 often makes so wide a gap too narrow, by a few tenths of an eV or, in the widest, by over 2 eV, so levels may lie further from one edge or both than is given, and one just inside the true gap may be missed."]}, "run_times": {"this_property": ["Our DFT code, r²SCAN single point (16 atoms, 24 k-points): 13 s on 4 vCPUs (Intel Xeon).", "Our DFT code, r²SCAN single point (16 atoms, 90 k-points): 26 s on 16 vCPUs (Intel Xeon).", "Our DFT code, r²SCAN single point with band energies (16 atoms, 24 k-points, bands at 79 k-points): 21 s on 16 vCPUs (Intel Xeon).", "Our DFT code, r²SCAN single point with band energies, 2 runs (16 atoms): 25 s (48 k-points, bands at 4 k-points) and 28 s (24 k-points, bands at 15 k-points) on 4 vCPUs (Intel Xeon).", "Our DFT code, HSE06 single point with band energies (16 atoms, 24 k-points, bands at 3 k-points): 2.2 min on 16 vCPUs (Intel Xeon).", "Our DFT code, r²SCAN DFPT Γ-point phonons, permittivity and Born charges with their ground state (16 atoms, 40 k-points, 192-point k-mesh for the field's response in a reduced basis): 22 min on 16 vCPUs (Intel Xeon).", "pydefect, finite-size charge corrections, 13 runs: 2 to 3 s each on 4 vCPUs, summing to 29 s.", "Its runs, timed or not, include those on the perfect crystal, and the semilocal search for the defect's structures."]}}